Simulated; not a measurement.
{"formula": "IrSbS", "space_group": "P2_13", "property": "quasiparticle band gap", "method": {"name": "G₀W₀ from r²SCAN, without phonons or spin–orbit coupling, but for the values that name the coupling", "program": "dft", "known_error": "In our tests on nine compounds of Fe, Co, Ni, Ru or Pt without moments, whose gaps are under 3 eV, G₀W₀ from r²SCAN missed the measured gap by 0.25 eV on average, and was usually too wide."}, "notes": ["For the gap with spin–orbit coupling, each band edge is moved as the coupling moves it in r²SCAN.", "The DFT code gives the quasiparticle levels, and our own scripts extrapolate them in plane waves and k-points and interpolate them onto a denser mesh of k-points.", "Coordinates of k are in the reciprocal axes of the conventional cell."], "structure": {"cell": {"a": 6.073}, "sites": [["Ir", "4a", 0.0119, 0.0119, 0.0119], ["Sb", "4a", 0.3779, 0.3779, 0.3779], ["S", "4a", 0.6164, 0.6164, 0.6164]], "relaxed_in": "r²SCAN", "starting_structure": "a calculated one from the Materials Project"}, "values": {"band_gap_eV": 2.04, "gap_type": "indirect", "valence_top_at": "near k = (0.4, 0, 0.33)", "conduction_bottom_at": "near k = (0.2, 0.13, 0)", "least_direct_gap_eV": 2.19, "least_direct_gap_at": "near k = (0.34, 0.01, 0.31)", "numerical_error_eV": 0.09, "quasiparticle_weight_at_valence_top": 0.78, "quasiparticle_weight_at_conduction_bottom": 0.79, "gap_between_the_same_states_in_r²SCAN_eV": 1.72, "gap_between_the_same_states_with_bare_exchange_eV": 7.4, "band_gap_with_spin_orbit_eV": 1.92, "conduction_bottom_with_spin_orbit_at": "Γ", "least_direct_gap_with_spin_orbit_eV": 2.06}, "ground_state": {"method": "r²SCAN", "program": "dft", "energy_above_hull_meV_per_atom": 0, "band_gap_eV": 1.72, "band_gap_with_spin_orbit_eV": 1.59, "magnetic_order": "none"}, "notes_on_the_results": {"notes": ["On 32 k-points, with the screening and the empty bands cut off at 100 eV, G₀W₀'s gap is an unconverged 2.04 eV. Extrapolating the mesh, from 16 and 32 points, changes that by 0.00 eV. Extrapolating the basis, by runs with harder PAW files and cutoffs of up to 260 eV on a coarser mesh, and by a remainder that is fitted to higher cutoffs in small cells, changes it by +0.01 eV. An edge lies between the mesh's points, where the correction is interpolated. The numerical error is about ±0.09 eV, mostly from interpolating between the mesh's k-points."]}, "run_times": {"this_property": ["G₀W₀@r²SCAN quasiparticle energies with their ground state, 6 runs (12 atoms): from 10 s (2 k-points, 585 bands, 100 eV screening cutoff) to 74 s (2 k-points, 2,248 bands, 260 eV screening cutoff) on 4 vCPUs (AMD EPYC), summing to 3.7 min.", "r²SCAN single point with band energies, 2 runs (12 atoms, 54 k-points, bands at 3 k-points): 7 to 8 s each on 4 vCPUs (AMD EPYC).", "r²SCAN+SOC single point with band energies (12 atoms, 54 k-points, with a search for the band edges over many further k-points): 15 s on 16 vCPUs (AMD EPYC).", "Together these used 20 vCPU-minutes."]}}